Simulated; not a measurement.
{"formula": "TiV3O8", "space_group": "P1", "property": "band gap and magnetic moments under pressure", "method": {"name": "r²SCAN+U (U = 1.4 eV on Ti and 1 eV on V), from cells of slightly less and more volume with the shape and atoms relaxed, at 0 K", "program": "dft", "known_error": "In our tests of r²SCAN on nine mostly stiff crystals without moments, the gap's dE/d ln V was on average 1.0 eV from the measured one and its dE/dP 7 meV per GPa, though a soft crystal's error per GPa can be many times that, and those tests say nothing of a magnet's slopes."}, "notes": ["The remaining notes are on the crystal's structure and ground state.", "r²SCAN+U can choose the wrong magnetic order, or give one to a crystal that really has none.", "A U can give moments to a compound with one d electron that really has none, as it does the metal SrVO₃, and VO₂, whose ions really pair.", "With a U, an order of the d orbitals can distort a crystal far more than it really does."], "caution": "The crystal's structure or ground state is in some doubt; see the notes after the results.", "structure": {"cell": {"a": 3.714, "b": 6.357, "c": 6.435, "alpha": 106.58, "beta": 90.34, "gamma": 106.38}, "sites": [["Ti", "1a", 0, 0, 0], ["V", "1a", 0.6229, 0.2362, 0.4536], ["V", "1a", 0.6591, 0.4167, 0.0373], ["V", "1a", 0.9659, 0.826, 0.4168], ["O", "1a", 0.0811, 0.1506, 0.379], ["O", "1a", 0.177, 0.3559, 0.0197], ["O", "1a", 0.459, 0.8956, 0.4206], ["O", "1a", 0.5468, 0.0936, 0.0658], ["O", "1a", 0.6798, 0.35, 0.7205], ["O", "1a", 0.7619, 0.5063, 0.3513], ["O", "1a", 0.8705, 0.7329, 0.0925], ["O", "1a", 0.9458, 0.8861, 0.72]], "relaxed_in": "r²SCAN+U (U = 1.4 eV on Ti and 1 eV on V)", "starting_structure": "a calculated one from the Materials Project"}, "values": {"gap_slope_with_pressure_meV_per_GPa": -30.1, "gap_slope_with_log_volume_eV": 5.02, "least_direct_gap_slope_with_log_volume_eV": 3.45, "log_moment_slope_with_log_volume": 0.35, "hydrostatic_bulk_modulus_GPa": 167}, "ground_state": {"method": "r²SCAN+U", "program": "dft", "energy_above_hull_meV_per_atom": 22, "band_gap_eV": 0.38, "magnetic_order": "ferromagnetic", "kind_of_order_is_decided_in_this_method": false}, "notes_on_the_results": {"notes": ["With 1% less and more volume (steps of 0.01 in ln V), and the shape and atoms relaxed, in the same magnetic order, the pressure changes by +1.72 and −1.62 GPa, which is a bulk modulus of 167 GPa. Each 1% of volume changes a by 0.40%, b by 0.39% and c by 0.24%, and the angles too.", "The r²SCAN+U gap changes by −49 meV when squeezed and by +51 meV when stretched, so dE/d ln V is 5.02 eV and dE/dP is −30.1 meV per GPa.", "The least direct gap changes by −34 meV when squeezed and by +35 meV when stretched, so its dE/d ln V is 3.45 eV and its dE/dP is −20.7 meV per GPa.", "The integral of the spin density's size, which is 0.32 μB per atom, changes by −0.36% when squeezed and by +0.35% when stretched, so d ln m/d ln V is 0.35. The net moment doesn't change.", "The remaining notes are on the crystal's structure and ground state.", "The crystal's relaxation began in space group Cm with 12 atoms in the primitive cell, and didn't keep that symmetry.", "The magnetic order is undecided, since the lowest states are too close to rank with confidence.", "The gap depends on the order: in r²SCAN+U and on the same k-points, another state, with opposed spins and no net moment, has a gap that is 0.24 eV wider."]}, "run_times": {"this_property": ["r²SCAN+U relaxation in a fixed cell, 11 runs (12 atoms, 300 k-points, spin-polarised): from 33 s (1 step) to 2.2 min (7 steps) on 16 vCPUs (AMD EPYC), summing to 17 min.", "r²SCAN+U single point with band energies, 3 runs (12 atoms, 300 k-points, spin-polarised): from 31 s to 38 s (both of those: bands at 71 k-points) on 16 vCPUs (AMD EPYC), summing to 1.7 min.", "Together these used 4.9 vCPU-hours."]}}